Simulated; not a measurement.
{"formula": "Fe3Rh12Pt", "space_group": "P4/mmm", "property": "altermagnetism and spin splitting", "method": {"name": "r²SCAN", "program": "dft", "known_error": "Its classing of a given order agreed with a second analysis for all 137 antiferromagnets in our tests, so it is as sure as the calculated order and structure."}, "notes": ["These values belong to the calculated collinear order, which may well not be the real one, and another order would have others.", "In the calculated order, spins are opposed in all of the Fe1–Fe2 pairs at 3.75 Å and in none of the Fe1–Fe1 pairs at 3.80 Å. An element's sites are numbered as they come in the structure. The real crystal's pattern can be another.", "The values leave out spin–orbit coupling.", "The remaining notes are on the crystal's structure and ground state.", "r²SCAN puts the magnetic metals Cr, Fe and Co too low in energy beside many of their compounds, so one that has been made can seem unstable, most of all where that element is among its competing phases.", "r²SCAN can give a metal moments that are too large, or that the real one lacks, and can choose the wrong order."], "caution": "The crystal's structure or ground state is in some doubt; see the notes after the results.", "structure": {"cell": {"a": 3.796, "c": 15.137}, "sites": [["Fe", "1a", 0, 0, 0], ["Fe", "2g", 0, 0, 0.2479], ["Rh", "1c", 0.5, 0.5, 0], ["Rh", "1d", 0.5, 0.5, 0.5], ["Rh", "2h", 0.5, 0.5, 0.247], ["Rh", "4i", 0, 0.5, 0.1238], ["Rh", "4i", 0, 0.5, 0.3711], ["Pt", "1b", 0, 0, 0.5]], "relaxed_in": "r²SCAN", "starting_structure": "a calculated one from the Alexandria database"}, "values": {"is_altermagnet": false, "largest_spin_moment_within_a_sphere_μB": 3.37}, "ground_state": {"method": "r²SCAN", "program": "dft", "energy_above_hull_meV_per_atom": 34, "magnetic_order": "antiferromagnetic", "kind_of_order_is_decided_in_this_method": false}, "notes_on_the_results": {"notes": ["It isn't an altermagnet, since a translation takes one spin's atoms to the other's, which makes the two spins' bands the same at every k-point. None of the orders that were searched is one.", "The remaining notes are on the crystal's structure and ground state.", "The magnetic order is undecided, since the lowest states are too close to rank with confidence."]}}